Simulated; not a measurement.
{"formula": "ZnSe", "space_group": "F-43m", "property": "lattice thermal conductivity", "of": {"temperature_K": 600}, "method": {"name": "the phonons' Boltzmann equation with three-phonon, four-phonon and isotope scattering, and wave-like tunnelling between branches, on forces from r²SCAN", "program": "The DFT code, phono3py 4.13 and FourPhonon 1.3, with our own scripts for the force constants", "known_error": "In our tests near 300 K, some in PBEsol, crystals that were too anharmonic for this method or had imaginary modes came out at 0.3 to 4 times the measured value."}, "notes": ["Wavevectors q are in the reciprocal axes of the conventional cell.", "The remaining notes are on the crystal's structure and ground state.", "The gap in r²SCAN is typically 20 to 30% too narrow, by our tests."], "caution": "Some of these results are doubtful; see the notes after them.", "values": {"conductivity_W_per_m_K": null}, "structure": {"cell": {"a": 5.666}, "sites": [["Zn", "4a", 0, 0, 0], ["Se", "4c", 0.25, 0.25, 0.25]], "relaxed_in": "r²SCAN", "starting_structure": "a measured one from the Crystallography Open Database"}, "measured": ["The measured thermal conductivity of the lattice is 19 W/(m K), at 300 K (quoted by Toher et al., arXiv:1407.7789, 2014).", "Defects scatter too, so a real sample's value tends to lie below a perfect crystal's."], "ground_state": {"method": "r²SCAN", "program": "dft", "energy_above_hull_meV_per_atom": 0, "magnetic_order": "none"}, "notes_on_the_results": {"notes": ["The conductivity isn't settled at 600 K, since in displacements as large as thermal motion's the cubic forces are 30.7% of the harmonic ones, and we trust this perturbation theory only up to 30%. The fitted force constants give no imaginary phonon.", "The solution itself came to 8.42 W/(m K), as a mean over directions. That and the figures below may be far off, and count as no values. In our tests, crystals that were too anharmonic mostly came out at 0.4 to 0.9 times their measured conductivities, but CuI at 4 times. The force constants were fitted to the forces in 76 randomly displaced supercells, with Born charges found by perturbation theory with r²SCAN.", "The heat capacity is 1.80 MJ/(m³ K). In displacements as large as classical thermal motion's, the cubic forces are 31% of the harmonic ones. The strongest bonds set that figure, which says little of a loosely held atom. Over all the modes, most of which carry little heat, the phonons' widths are on average 2.7% of their frequencies, and would be 1.2% without four-phonon scattering. Four-phonon collisions make 27% of the scattering of those that carry the heat.", "Half of the heat is carried by phonons below 47 cm⁻¹, and nine tenths below 103, in a spectrum that reaches 248. Half is carried by free paths of over 56 nm, in modes that hold 1.4% of the heat capacity. Half is carried by phonons that are faster than 2.2 km/s, and half by those that live longer than 19 ps. These medians follow whichever modes still carry the heat, so more scattering can raise them.", "By frequency, in steps of 20 cm⁻¹ from zero, the shares of the heat are 12, 31, 20, 17, 10, 4, 1 and 1%, with 4% above 160. By branch, counted from the lowest at each wavevector, they are 29, 32, 37, 1, 0 and 1%.", "These are the 8 modes with the largest shares of the heat on this mesh of 9,261 wavevectors, each with its number of equivalent wavevectors, its frequency, speed and lifetime, and their joint share: branch 3 at q = (2/21, 0, 0), ×6, 23 cm⁻¹, 4.2 km/s, 190 ps, 4.0%; branch 2 at q = (1/21, 1/21, 1/21), ×8, 11 cm⁻¹, 2.1 km/s, 460 ps, 3.6%; branch 1 at q = (1/21, 1/21, 1/21), ×8, 11 cm⁻¹, 2.1 km/s, 460 ps, 3.6%; branch 3 at q = (1/21, 1/21, 1/21), ×8, 24 cm⁻¹, 4.8 km/s, 81 ps, 3.2%; branch 3 at q = (2/21, 2/21, 0), ×12, 36 cm⁻¹, 4.4 km/s, 78 ps, 3.0%; branch 3 at q = (1/7, 1/21, 1/21), ×24, 41 cm⁻¹, 4.5 km/s, 38 ps, 2.8%; branch 2 at q = (1/7, 1/21, 1/21), ×24, 23 cm⁻¹, 2.4 km/s, 90 ps, 1.9%; branch 1 at q = (5/21, 1/7, 1/21), ×48, 33 cm⁻¹, 2.1 km/s, 57 ps, 1.7%. The modes nearest Γ also stand for the longer waves that the mesh misses, so their shares, and those of the lowest frequencies, depend on the mesh. The four-phonon rates are sampled at random, so the lifetime and share of a mode that is scattered mostly that way can be far off.", "It would be 46% higher without four-phonon scattering, 2% higher with one isotope of each element, and 3% lower by relaxation times, which treat every collision as resisting the flow. Tunnelling between modes gives 2% of it, or 0.15 W/(m K), which is left out of the shares of the heat above. Tunnelling isn't calculated again for any figure in grains, with one isotope or without four-phonon scattering. Our own correction for the longest sound waves, which phono3py's mesh samples poorly, gives 9% of the conductivity. In grains of 100 nm, whose walls scatter every phonon, it is 4.86 W/(m K), or 58% as much.", "A separate calculation of its harmonic spectrum, by frozen waves, found no imaginary mode at its own wavevectors."]}, "run_times": {"this_property": ["Drawing of randomly displaced supercells: 1 s on 4 vCPUs (AMD EPYC).", "r²SCAN single point, 74 runs: from 13 s (20 atoms, 12 k-points) to 96 s (32 atoms, 12 k-points) on 4 vCPUs (AMD EPYC), summing to 57 min.", "r²SCAN single point, 6 runs: from 14 s (28 atoms, 18 k-points) to 43 s (30 atoms, 32 k-points) on 16 vCPUs, summing to 2.7 min.", "r²SCAN DFPT permittivity and Born charges with their ground state (2 atoms, 7×7×7 k-mesh, 8×8×8 k-mesh for the field's response in a reduced basis): 30 s on 4 vCPUs (Intel Xeon 6975P-C).", "phono3py and FourPhonon, phonon Boltzmann transport with three-phonon scattering and randomly sampled four-phonon processes, after a fit of force constants to given forces (2 atoms, 9,261 three-phonon q-points): 80 s on 16 vCPUs (AMD EPYC).", "Together these used 4.9 vCPU-hours."]}}